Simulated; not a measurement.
{"formula": "Y2MgS4", "space_group": "Cmc2_1", "property": "elastic stiffness", "method": {"name": "r²SCAN, from the stresses under strains of about 1% with the atoms relaxed, at 0 K", "program": "dft", "known_error": "In our tests of r²SCAN on semiconductors and insulators without moments, the bulk modulus was typically 6% from the measured one (167 crystals), and the shear modulus 4%, mostly too high (57)."}, "notes": ["The constants are the independent ones, in Voigt's notation, with x along a and y in the plane of a and b.", "The first three moduli are a polycrystal's, as Hill's means of Reuss's and Voigt's bounds, and they give the sound speeds and the Debye temperature. The hydrostatic bulk modulus is a single crystal's, in the limit of zero pressure. The minimum conductivity is Cahill's estimate of what vibrations alone would carry in the same solid fully disordered, at high temperature, and isn't the crystal's.", "An elastically stable crystal can still have unstable vibrations.", "The remaining notes are on the crystal's structure and ground state.", "The gap in r²SCAN is typically 20 to 30% too narrow, by our tests."], "caution": "The crystal's structure or ground state is in some doubt; see the notes after the results.", "structure": {"cell": {"a": 3.784, "b": 12.481, "c": 12.851}, "sites": [["Y", "4a", 0, 0.1184, 0], ["Y", "4a", 0, 0.3612, 0.2028], ["Mg", "4a", 0, 0.3751, 0.8394], ["S", "4a", 0, 0.013, 0.7903], ["S", "4a", 0, 0.2604, 0.3896], ["S", "4a", 0, 0.2901, 0.6504], ["S", "4a", 0, 0.4633, 0.0177]], "relaxed_in": "r²SCAN", "starting_structure": "a calculated one from the Materials Project"}, "values": {"bulk_modulus_GPa": 75.2, "shear_modulus_GPa": 37.7, "young_modulus_GPa": 96.8, "poisson_ratio": 0.29, "elastically_stable": true, "elastic_constants_GPa": {"C11": 161, "C12": 40.6, "C13": 40.5, "C22": 117, "C23": 55.6, "C33": 127, "C44": 42.2, "C55": 23.5, "C66": 41.1}, "density_g_per_cm3": 3.62, "hydrostatic_bulk_modulus_GPa": 74.9, "bulk_modulus_bounds_GPa": [74.9, 75.4], "shear_modulus_bounds_GPa": [36.1, 39.2], "universal_anisotropy_index": 0.45, "bulk_over_shear_modulus": 2.0, "young_moduli_along_x_y_z_GPa": [143, 89.3, 97.1], "linear_compressibilities_along_x_y_z_per_TPa": [3.8, 5.11, 4.44], "longitudinal_sound_speed_km_per_s": 5.89, "transverse_sound_speed_km_per_s": 3.23, "mean_sound_speed_km_per_s": 3.6, "debye_temperature_K": 384, "minimum_lattice_thermal_conductivity_W_per_m_K": 0.88}, "measured": ["Measured: density 3.63 g/cm³ (MnY2S4 type, X-ray)."], "ground_state": {"method": "r²SCAN", "program": "dft", "energy_above_hull_meV_per_atom": 20, "magnetic_order": "none"}, "notes_on_the_results": {"notes": ["The remaining notes are on the crystal's structure and ground state.", "Another structure of this formula, one from the Materials Project in space group Fd-3m, lies 9 meV per atom below the crystal."]}, "run_times": {"this_property": ["r²SCAN relaxation in a fixed cell for the elastic constants, 7 runs (14 atoms, 80 k-points): from 10 s (3 steps) to 34 s (5 steps) on 16 vCPUs (Intel Xeon), summing to 2.5 min."]}}